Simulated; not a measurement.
{"step": "Co(CO)4* → Co(CO)3* + CO*", "covered_by": "Si*, 16 in the cell, or 13.7 a nm²", "face": "CoSi(100)", "about": "Part of a network of reactions for the thermal atomic layer deposition of CoSi on itself. The slab was cut from the crystal at rev-vdW-DF2's lattice (a = 4.419 Å), and is 7.5 Å thick, with its lowest 50% of atoms held and Co and Si outermost. In rev-vdW-DF2 it had the lowest surface energy, by only 1 to 3%, of 29 endings of 6 low-index faces that aren't polar, each in its smallest cell, at chemical potentials midway between those of the film's equilibria with its two neighbouring solids. In rev-vdW-DF2's tests of this slab with Cl, CO and an adatom, a finer k-mesh than the energies' moved an energy of adsorption by up to 0.008 eV (0.5%), a wider cell (where the site was the same) by 0.005 eV (0.3%), and more held layers by 0.01 eV (0.7%), where the percentages are of those energies' mean size. The clean slab has no moment in rev-vdW-DF2, but r²SCAN+rVV10 has a magnetic state that is 20 meV an atom lower, which isn't used.", "method": "Plane-wave PAW DFT in our DFT code. rev-vdW-DF2 made the structures and vibrations, from starts that learned potentials proposed, and r²SCAN+rVV10, optB88-vdW and RPBE are single points on those structures. optB88-vdW is close kin to rev-vdW-DF2, so their agreement shows little. RPBE has no dispersion, so it binds large fragments too weakly, to the slab and to each other. A star marks what is adsorbed. Energies are electronic, with no zero-point energy unless they say so. PET-MAD ran with D3 dispersion. The slab is Co48Si48, with its lowest 48 atoms held, in a cell of 1.17 nm² by 27.5 Å, with a dipole correction. Its k-mesh is 2×2 shifted for structures and 3×3 for energies, which are extrapolated from a Gaussian smearing of 0.2 eV. Each energy had a search for lower electronic states. rev-vdW-DF2's also tested for a magnet, and the other methods have spin only where it found one. In a bond or a structure the slab's atoms are marked (s) and the layer's (l), and z is from the slab's highest atom under the layer alone. Atoms count as bonded within 1.22 times the sum of their covalent radii plus 0.1 Å, and hollows of different stacking aren't told apart. Wavenumbers are with the slab held still, so by the reduced mass the stretch of a bond to one of its atoms is too low, by up to about half where that atom is much the lighter. The layer is held still too, so the stretch of a heavy atom's bond to one of its light atoms can be several times too low. The layer serves as the surface. Its atoms stay near their places in the lowest arrangement found in which all touch the slab, and none of the slab's moves by over about 1.8 Å. Each energy is taken against that layer alone. Whatever the equation names is added to the whole layer. Whether such a layer would form, or last at a process's temperature, isn't tested here. Each reactant and product is at its lowest found, in a cell of its own with the whole layer.", "the_layer_alone_in_rev-vdW-DF2": {"copies_by_their_bonds": {"Si to 1 Co and 1 Si": 6, "Si to 2 Co and 1 Si": 3, "Si to 1 Co": 2, "Si to 2 Co and 2 Si": 2, "Si to 1 Si": 2, "Si to 2 Co and 3 Si": 1}, "contacts_of_bonding_length_between_copies": {"Si–Si": 22}}, "search": "The learned potential PET-MAD began 18 scans and 40 guesses with the bonds half made, and refined the lowest. DFT tried 1 of its lowest paths, and a lower one may exist. Moves between sites are taken to be faster than the step.", "known_errors": ["Against 15 barriers of small molecules on Ru, Rh, Ir and NiAl, derived from measurements (three are those of functionals that match molecular beams, one of them RPBE), the mean absolute error was 0.41 eV (46% of the mean size) in rev-vdW-DF2, 0.50 (55%) in r²SCAN+rVV10, 0.35 (39%) in optB88-vdW and 0.16 (18%) in RPBE. On average rev-vdW-DF2 put the 7 from the gas 0.56 eV (77%) too low, the 5 splittings on the surface 0.29 eV (31%) too low and the 3 recombinations 0.28 eV (22%) too high. In rev-vdW-DF2, 29 differences between them of over 0.2 eV (0.87 on average) were 58% off, and 86% had the right sign. So rev-vdW-DF2 missed our pass mark (0.2 eV and 25%, with differences under 50% off and 85% right in sign). RPBE met it. Trends between faces are barely tested. No measured case had a halogen, a precursor or a large ligand, or was on Mo or a silicide.", "In all 26 whole reactions that were checked against tabulated enthalpies (of metal halides, carbonyls and RuO₄), all four methods put the way from the gaseous precursor to the film too far uphill, by a mean 1.6 to 1.9 eV a molecule (47% to 57% of the mean size). Their spread doesn't show this error, and how it's shared among the steps is unknown.", "That check is of clean faces. Among spectators only two values were checked, water's binding among O on Ru and CO's barrier to burning among O on Rh (with 0.44 of a layer, against the measured 0.5), and the mean absolute error was 0.18 eV (20% of the mean size) in rev-vdW-DF2, 0.33 (37%) in r²SCAN+rVV10, 0.18 (21%) in optB88-vdW and 0.27 (30%) in RPBE. These are too few for a pass.", "A lower arrangement may exist. A fragment that is no step's reactant has seldom had such a start.", "Of 161 random states and tops on covered faces, a search twice as long from another seed found one lower by over 0.1 eV for 29 (18%), by 1.12 eV at most, and only a higher one for 25. It found one for 1 of the 2 that had none.", "In 14 random cases with no spin in the narrower cells, VASP's r²SCAN+rVV10 gave the saddles' heights over their two ends within 0.008 eV of this program's on average (1.0% of their mean size), and 0.04 eV at worst."], "outcome": "The top is a saddle that was converged on DFT's forces, with a negative curvature along its mode. DFT relaxations from its two sides gave the structures before and after it. Those could stop at 0.05 eV/Å, so either may be a shelf and no true minimum.", "top_above_the_reactants_eV": {"covered": {"rev-vdW-DF2": 0.26, "r²SCAN+rVV10": 0.3, "optB88-vdW": 0.23, "RPBE": 0.22, "range": "0.08 eV, 32% of their mean size (0.07 eV without RPBE)"}}, "top_above_the_free_molecule_eV": {"covered": {"rev-vdW-DF2": -2.1, "r²SCAN+rVV10": -2.11, "optB88-vdW": -2.03, "RPBE": -0.57, "range": "1.54 eV, 90% of their mean size (0.08 eV without RPBE)", "signs": "agree"}, "clean": {"rev-vdW-DF2": -2.81, "r²SCAN+rVV10": -3.01, "optB88-vdW": -2.76, "RPBE": -1.41}}, "rise_of_the_top_from_the_clean_face_eV": {"rev-vdW-DF2": 0.72, "r²SCAN+rVV10": 0.91, "optB88-vdW": 0.72, "RPBE": 0.84, "range": "0.19 eV, 24% of their mean size (0.19 eV without RPBE)", "signs": "agree"}, "rates": {"about": "By transition-state theory, at kT/h over the highest in free energy of the top and the two sides, with no tunnelling, diffusion or count of equivalent paths. Where two fragments meet, a constant is per site, and is to be multiplied by both coverages. The adsorbate's atoms vibrate harmonically on a rigid slab, with imaginary modes and those under 50 cm⁻¹ raised to that, which understates the entropy of what is loosely bound. They leave out the layer's own vibrations and the entropy of its arrangements. The products apart have no energy here, so no rise to them is counted.", "°C": [200, 300, 400], "forward": {"rev-vdW-DF2_zero_point_change_to_the_top_eV": -0.02, "rev-vdW-DF2_prefactor_over_the_top_at_300_°C_per_s": "3.9e+12", "log10_rate_constant_per_s": {"rev-vdW-DF2": [10.0, 10.4, 10.8], "r²SCAN+rVV10": [9.5, 10.1, 10.4], "optB88-vdW": [10.3, 10.8, 11.0], "RPBE": [10.4, 10.8, 11.1], "range": [0.9, 0.7, 0.7], "range_without_RPBE": [0.8, 0.7, 0.6]}}, "from_the_gas": {"about": "Of an ideal gas that is trapped at every collision, and then either leaves or takes this step, on 15 sites a nm².", "collisions_per_site_and_s_at_10_Pa": [6200.0, 5600.0, 5200.0], "log10_chance_per_collision": {"rev-vdW-DF2": [0.0, 0.0, 0.0], "r²SCAN+rVV10": [0.0, 0.0, 0.0], "optB88-vdW": [0.0, 0.0, 0.0], "RPBE": [-1.6, -2.5, -3.2], "range": [1.6, 2.5, 3.2], "range_without_RPBE": [0.0, 0.0, 0.0]}}}, "in_rev-vdW-DF2": {"apart": {"Co(CO)4*": "Co to 2 Si; C to 2 Si; O to 1 Si", "CO*": "C to 2 Si"}, "along_the_path": {"before": {"eV_against_the_top_on_the_structures_mesh": -0.23, "parting_Co1–C2_Å": 2.16, "bonded": "Co to 2 Si; C to 2 Si; O to 1 Si"}, "top": {"eV_against_the_top_on_the_structures_mesh": 0.0, "parting_Co1–C2_Å": 2.99, "bonded": "Co to 2 Si; C to 2 Si; O to 1 Si"}, "after": {"eV_against_the_top_on_the_structures_mesh": -0.18, "parting_Co1–C2_Å": 3.5, "bonded": "Co to 2 Si; C to 4 Si; O to 1 Si"}}, "at_the_top": {"bonds_to_the_slab_Å": {"Co1–Si(l)": [2.28, 2.35], "C2–Si(l)": [1.88, 1.91], "O3–Si(l)": [1.75]}, "own_bonds_Å": {"C2–O3": 1.37, "Co1–C4": 1.79, "C4–O5": 1.15, "Co1–C6": 1.76, "C6–O7": 1.16, "Co1–C8": 1.79, "C8–O9": 1.15}, "bader_charge_e": -2.51, "bader_charges_e": {"Co1": 0.24, "C2": -0.81, "O3": -1.29, "C4": 0.89, "O5": -1.12, "C6": 0.9, "O7": -1.14, "C8": 0.92, "O9": -1.11}, "work_function_eV": {"the_layer_alone": 4.54, "with_it": 5.1}, "wavenumbers_cm-1": "28 30 60 72 77 77 88 125 193 241 264 338 381 389 397 464 478 503 514 523 541 548 731 1023 1963 1980 2012", "structure_Å": "Co1 0.00 0.00 3.84; C2 -1.88 1.62 2.16; O3 -2.93 1.98 2.96; C4 0.95 1.17 4.80; O5 1.60 1.84 5.49; C6 0.75 -1.58 4.06; O7 1.27 -2.59 4.29; C8 -1.54 -0.15 4.75; O9 -2.52 -0.30 5.33; Si(l) 1.27 0.32 1.90; Si(l) -1.20 -0.11 1.90; Si(l) -1.19 3.09 1.17; Si(l) -4.13 2.51 1.81"}}, "notes": ["The clean face's top is no saddle."], "doubts": ["Some of these results are doubtful; see the notes after them."], "notes_on_the_results": {"doubts": ["Co(CO)4* moves an atom of the slab or the layer by 1.11 Å, so it doesn't simply lie on the face as that was cut.", "In rev-vdW-DF2 1 of 5 starts of CO* didn't stay as they were. The lowest of those moved an atom of the surface by 1.7 Å, 0.03 eV below the given state, which may be short-lived.", "On a rigid slab the saddle has no imaginary mode, so its lowest one is left out of the rates.", "The top moves an atom of the slab or the layer by 1.17 Å, so it doesn't simply lie on the face as that was cut."]}, "run_times": ["a search for a fragment's layers with the learned potential PET-MAD (120 atoms): 4,148 s on 16 vCPUs (AMD EPYC).", "anneals by molecular dynamics, and relaxations with a learned potential, and not DFT (112 atoms): 157 s on one shared H100.", "relaxations with a learned potential, and not DFT (112 atoms): 2 s on one shared H100.", "rev-vdW-DF2 relaxation of a slab in our DFT code, 5 runs (112 atoms): 84 to 104 s each on 16 vCPUs (AMD EPYC).", "rev-vdW-DF2 single point on a slab in our DFT code, with a search for lower electronic states, 4 runs (112 to 121 atoms): 28 to 774 s each on 16 vCPUs (AMD EPYC, Intel Xeon).", "a search for a fragment's poses with the learned potential PET-MAD (121 atoms): 2,577 s on 16 vCPUs (AMD EPYC).", "a search for a step's saddles with the learned potential PET-MAD (121 atoms): 840 s on 16 vCPUs (Intel Xeon).", "rev-vdW-DF2 search for a saddle and its ends in our DFT code, with the learned potential PET-MAD choosing the steps (121 atoms): 619 s on 16 vCPUs (AMD EPYC).", "r²SCAN+rVV10 single point on a slab in our DFT code, with a search for lower electronic states, 2 runs (112 to 121 atoms): 227 to 271 s each on 16 vCPUs (Intel Xeon).", "optB88-vdW single point on a slab in our DFT code, with a search for lower electronic states, 2 runs (112 to 121 atoms): 52 to 67 s each on 16 vCPUs (AMD EPYC).", "RPBE single point on a slab in our DFT code, with a search for lower electronic states, 2 runs (112 to 121 atoms): 75 to 97 s each on 16 vCPUs (AMD EPYC, Intel Xeon).", "rev-vdW-DF2 force constants of an adsorbate by finite differences in our DFT code, 2 runs (121 atoms): 418 to 471 s each on 16 vCPUs (AMD EPYC)."]}